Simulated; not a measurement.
{"formula": "Na2H2Te", "space_group": "C2/c", "property": "electric field gradients and quadrupole couplings", "method": {"name": "r²SCAN", "program": "dft", "known_error": "In our tests on 74 crystals, 83 quadrupole couplings of various elements lay typically 10% from the measured ones, and within 25% four times in five, though small ones can be far off."}, "notes": ["The gradients are for atoms at rest. Vzz is the tensor's principal value of largest size. A coupling is the size of eQVzz/h, for the isotope's tabulated quadrupole moment Q (Stone, IAEA, INDC(NDS)-0833, 2021).", "Spin–orbit coupling is left out, which can move the gradients at and beside Te. In our tests it moved some heavy elements' by next to nothing, and Bi's in Bi₂Se₃ by over half.", "Our tests had no ²H.", "The remaining notes are on the crystal's structure and ground state.", "The gap in r²SCAN is typically 20 to 30% too narrow, by our tests.", "With spin–orbit coupling a gap in r²SCAN is usually too narrow, so it needn't be nearer the real one than the gap without."], "structure": {"cell": {"a": 9.122, "b": 5.184, "c": 9.042, "beta": 110.47}, "sites": [["Na", "8f", 0.1262, 0.2382, 0.1262], ["H", "8f", 0.2212, 0.3004, 0.4779], ["Te", "4e", 0, 0.735, 0.25]], "relaxed_in": "r²SCAN", "starting_structure": "a calculated one from the Alexandria database"}, "values": {"sites": {"Na": {"Vzz_1e21_V_per_m2": 0.082, "asymmetry": 0.24, "Vzz_axis": "at 63° to the line to its nearest atom, an H", "isotope": "23Na", "quadrupole_coupling_size_MHz": 0.206, "highest_NQR_line_MHz": 0.104}, "H": {"Vzz_1e21_V_per_m2": 3.08, "asymmetry": 0.0, "isotope": "2H", "quadrupole_coupling_size_MHz": 0.213, "highest_NQR_line_MHz": 0.16}, "Te": {"Vzz_1e21_V_per_m2": -0.84, "asymmetry": 0.13}}}, "ground_state": {"method": "r²SCAN", "program": "dft", "energy_above_hull_meV_per_atom": 23, "magnetic_order": "none"}, "run_times": {"this_property": ["r²SCAN single point with electric field gradients (10 atoms, 192 k-points): 9 s on 4 vCPUs (Intel Xeon)."]}}